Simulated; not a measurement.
{"formula": "C10H11FeN4O3S", "space_group": "P-1", "property": "orbital make-up of the electronic states", "method": {"name": "r²SCAN+rVV10, with Löwdin's projections of the states", "program": "our DFT code", "known_error": "In our tests on 61 crystals, our DFT code and VASP agreed within 0.05 eV on a centre and 1 point on a share nine times in ten, but another choice of orbitals often changes a share by 10 to 60% of itself, and typically moves a centre by 0.1 eV, or by 0.3 for an early metal's d and 0.7 for a metal's p."}, "notes": ["Our DFT code projects the states on free atoms' orbitals, made orthogonal by Löwdin's method, and our own script averages over energy, so counts and shares are approximate.", "A shell's centre is the mean energy of the middle 80% of its filled states, over all its element's atoms, and its marks are the means around their 10% and 90% points. Its count includes its share of the bonds, so a formally empty shell has one too.", "What a shell has below the lowest energy that is counted, as in the 2s bands of N, O and F, is left out, so its count can be short.", "Energies are from the valence-band top, and states are counted down to −12 eV. A shell may have gaps between its marks, so its centre is a mean and needn't be a level. Weight in a distant band can pull a mark far out, and the centre too.", "The shares of the highest filled and the lowest empty state are means over any states that are degenerate with them. Those within 0.3 eV can differ, since a flatter band nearby can outweigh that state.", "The rest of the states lies in shells that aren't named, such as most elements' outer s, or in no orbital, as between the atoms. Most metals' empty p shells aren't projected on, so their neighbours' counts and shares take in part of that weight.", "The remaining notes are on the crystal's structure and ground state.", "Without a U, the gap in r²SCAN+rVV10 of a compound with moments on an open d shell can be several times too narrow.", "r²SCAN+rVV10 can choose the wrong magnetic order, or give one to a crystal that really has none."], "structure": {"cell": {"a": 8.527, "b": 8.871, "c": 8.923, "alpha": 73.02, "beta": 73.62, "gamma": 86.79}, "sites": [["Fe", "2i", 0.1341, 0.1582, 0.2914], ["C", "2i", 0.0167, 0.774, 0.1478], ["C", "2i", 0.0558, 0.6753, 0.0481], ["C", "2i", 0.0963, 0.1041, 0.6655], ["C", "2i", 0.1177, 0.9028, 0.1271], ["C", "2i", 0.2012, 0.7086, 0.9238], ["C", "2i", 0.2629, 0.936, 0.0012], ["C", "2i", 0.3023, 0.8375, 0.9008], ["C", "2i", 0.3715, 0.5079, 0.3065], ["C", "2i", 0.4352, 0.7639, 0.3545], ["C", "2i", 0.4927, 0.6094, 0.3273], ["O", "2i", 0.0632, 0.6062, 0.6052], ["O", "2i", 0.3736, 0.3426, 0.024], ["O", "2i", 0.3676, 0.4336, 0.6749], ["N", "2i", -0.0004, 0.7138, 0.6453], ["N", "2i", 0.0447, 0.9765, 0.2464], ["N", "2i", 0.1154, 0.2264, 0.7213], ["N", "2i", 0.2878, 0.2441, 0.1276], ["H", "2i", 0.0257, 0.4223, 0.9319], ["H", "2i", 0.2166, 0.3015, 0.6814], ["H", "2i", 0.238, 0.6345, 0.8429], ["H", "2i", 0.2541, 0.5051, 0.3971], ["H", "2i", 0.3423, 0.035, 0.9821], ["H", "2i", 0.36, 0.7393, 0.4812], ["H", "2i", 0.3507, 0.561, 0.1867], ["H", "2i", 0.4141, 0.8612, 0.8013], ["H", "2i", 0.3559, 0.8197, 0.2783], ["H", "2i", 0.416, 0.3892, 0.3145], ["H", "2i", 0.4636, 0.1574, 0.6625], ["S", "2i", 0.2411, 0.0598, 0.5063]], "relaxed_in": "r²SCAN+rVV10", "starting_structure": "a measured one from the Crystallography Open Database"}, "values": {"filled_shells": {"Fe 3d": {"electrons_per_atom": 6.3, "centre_eV": -2.07, "lower_mark_eV": -6.0, "upper_mark_eV": -0.4}, "C 2p": {"electrons_per_atom": 2.7, "centre_eV": -5.16, "lower_mark_eV": -9.1, "upper_mark_eV": -1.4}, "O 2p": {"electrons_per_atom": 4.1, "centre_eV": -5.32, "lower_mark_eV": -8.1, "upper_mark_eV": -0.9}, "N 2p": {"electrons_per_atom": 3.3, "centre_eV": -5.95, "lower_mark_eV": -9.7, "upper_mark_eV": -1.0}, "H 1s": {"electrons_per_atom": 0.6, "centre_eV": -5.7, "lower_mark_eV": -9.4, "upper_mark_eV": -3.7}, "S 3p": {"electrons_per_atom": 4.4, "centre_eV": -2.27, "lower_mark_eV": -5.6, "upper_mark_eV": -0.2}}, "shares_within_0.3_eV_of_the_valence_band_top_percent": {"S 3p": 24, "N 2p": 21, "Fe 3d": 19, "O 2p": 16, "C 2p": 16, "the rest": 4}, "shares_within_0.3_eV_of_the_conduction_band_bottom_percent": {"Fe 3d": 47, "N 2p": 23, "O 2p": 13, "C 2p": 6, "S 3p": 5, "the rest": 5}, "shares_of_the_highest_filled_state_percent": {"S 3p": 27, "C 2p": 23, "N 2p": 19, "Fe 3d": 16, "O 2p": 11, "the rest": 4}, "shares_of_the_lowest_empty_state_percent": {"Fe 3d": 52, "N 2p": 18, "O 2p": 10, "C 2p": 8, "S 3p": 5, "the rest": 6}}, "ground_state": {"method": "r²SCAN+rVV10", "program": "our DFT code", "energy_above_hull_meV_per_atom": 310, "magnetic_order": "antiferromagnetic"}, "notes_on_the_results": {"notes": ["The remaining notes are on the crystal's structure and ground state.", "Its volume ends 7% smaller than in the measured structure from which it began. The calculation leaves out thermal and zero-point expansion."]}, "run_times": {"this_property": ["Our DFT code, r²SCAN+rVV10 single point with density of states (60 atoms, 3×3×3 k-mesh, 7×7×7 k-mesh for the density of states, spin-polarised): 11 min on 16 vCPUs (AMD EPYC)."]}}